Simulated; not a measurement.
{"material": "amorphous Ta₀.₆P₀.₄O₂.₅ on GaN", "family": "amorphous insulators on GaN and silicon carbide", "design": {"channel": "GaN", "host": "Ta", "guest": "P", "share": 0.4, "nitrogen": 0}, "what": "band alignment of amorphous Ta₀.₆P₀.₄O₂.₅ on GaN(0001)", "method": "The line-up is the mean of 10 stacks in r²SCAN, and the insulator's edges are the median of 6 vibrating cells in dielectric-dependent PBE0. All were quenched with the learned potential PET-MAD. The channel's edges are HSE06's, with spin–orbit coupling. The code is our DFT code, but for the channel's lattice and spin–orbit shift and the permittivity, which are VASP's. The interfaces are abrupt, with no interlayer. A stack has a gap if r²SCAN gives it over 0.3 eV at its one k-point. The others are averaged in, and the barriers are unsound if they are the majority. The optical permittivity is from r²SCAN in VASP.", "check_against_measurements": {"summary": "Barriers for holes were compared with 18 photoemission values from three groups, mostly of simple oxides on GaN. A change of insulator within one group's values was 0.63 eV off, against 1.03 eV for predicting no change, but among the metal oxides alone it was hardly better than predicting no change. Barriers for electrons failed the same check (1.6 eV off, no better than no change), and oxynitrides, the interface's own dipole and the other properties are unchecked.", "properties": {"barrier for holes": {"bar": "missed, with an error in a change of 0.63 eV, where 0.5 was allowed and predicting no change gives 1.03", "least_change_taken_as_resolved": "0.65 eV"}}, "failed": {"barrier for electrons": "an error in a change of 1.63 eV, against a bar of 0.50 and 1.60 for predicting no change"}}, "known_limit": "Against 12 measured cases on GaN and SiC, ten of this method's conduction edges were within about 0.8 eV, as often high as low. MgO's was about 3 eV too low, and that of an oxide of Al and Ti 1.5 eV too high. So a change in the barrier for electrons between insulators was no better than predicting none.", "caveats": ["By our own rule, a cell is partly crystallised if its cations' strongest Bragg peak is over half a perfect crystal's. Glassy ones have 0.15 to 0.4 of it, and some lie between.", "The hybrid's gaps of these glasses can miss those of real films by about 2 eV either way. Silica's is 9.9 eV against a measured 8.9 (Afanas'ev and Stesmans, 2000), and MgO's barriers on GaN are 2.3 eV for holes and 0.1 for electrons, against a measured 1.2 and 2.8 (Supardan and colleagues, 2019)."], "against_photoemission": "This very pair wasn't compared. In the check's Ta₂O₅ on GaN, the insulator's conduction edge over the channel's valence edge is 0.78 eV above one group's measured value, and the barrier for holes is 0.44 eV above one group's measured value. This design may miss by another amount.", "percent_of_stacks_with_a_gap": 100.0, "channel_gap_ev": 3.154, "values": {"electron_barrier_ev": 1.876, "hole_barrier_ev": 1.275, "insulator_gap_ev": 6.305, "density_g_cm3": 4.728, "optical_permittivity": 3.02}, "standard_errors_of_sampling": {"electron_barrier_ev": 0.147, "hole_barrier_ev": 0.158, "insulator_gap_ev": 0.081, "density_g_cm3": 0.099, "optical_permittivity": 0.066}, "partly_crystallised_but_counted_with_the_rest": {"stacks": "0 of 10", "cells_of_the_glass": "0 of 6"}, "definitions": "The barrier for holes is the channel's valence edge less the insulator's, and that for electrons is the insulator's conduction edge less the channel's. By our own rule, the glass's valence edge passes over one filled level for every 20 anions, which in oxides usually puts it 0.2 to 0.7 eV under the highest, and with nitrogen can put it further. Its conduction edge passes over up to as many empty levels that are spread over fewer than ten atoms.", "run_times": ["r²SCAN and HSE06 on the channel's crystal in our DFT code (4 atoms): 11 s on 16 vCPUs (Intel Xeon).", "melt, quench and vibrations of the glass with PET-MAD, 6 runs (105 atoms): 2,458 to 2,575 s each on 4 vCPUs (AMD EPYC).", "r²SCAN relaxation of the glass in our DFT code, 6 runs (105 atoms): 384 to 1,016 s each on 16 vCPUs (AMD EPYC, Intel Xeon).", "levels of the glass in our DFT code, once with HSE06 and twice with dielectric-dependent PBE0, 6 runs (105 atoms): 274 to 601 s each on 16 vCPUs (AMD EPYC, Intel Xeon).", "melt and quench of the insulator on the channel with PET-MAD, 10 runs (282 atoms): 1,013 to 1,696 s each on 16 vCPUs (AMD EPYC, Intel Xeon).", "r²SCAN relaxation of the stack in our DFT code, 10 runs (372 atoms): 425 to 1,345 s each on 16 vCPUs (AMD EPYC, Intel Xeon)."]}